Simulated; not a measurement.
{"formula": "Na3MoN3", "space_group": "Cc", "property": "spin–orbit splittings at the band edges", "method": {"name": "r²SCAN with spin–orbit coupling", "program": "dft", "known_error": "In our tests on 11 semiconductors with no atom heavier than tellurium, r²SCAN's split-off energies were typically 5% under the measured ones (in Carrier and Wei, arXiv:cond-mat/0403409), while its gaps are usually too narrow, and its spin splittings have had only one test against measurement (Sakano et al., arXiv:1205.3005)."}, "notes": ["The bands, and so the gap, were made self-consistent with spin–orbit coupling, with no atom moved.", "The remaining notes are on the crystal's structure and ground state.", "The gap in r²SCAN is typically 20 to 30% too narrow, by our tests."], "values": {"r²SCAN_gap_without_the_coupling_eV": 1.86, "r²SCAN_gap_with_the_coupling_eV": 1.86, "valence_top_at": "Γ", "conduction_bottom_at": "Γ", "valence_spin_splitting_meV": 0, "valence_spin_splitting_coefficient_α_eV_Å": "under 0.05", "conduction_spin_splitting_meV": 0, "conduction_spin_splitting_coefficient_α_eV_Å": "under 0.05"}, "structure": {"cell": {"a": 13.651, "b": 10.923, "c": 6.331, "beta": 116.82}, "sites": [["Na", "4a", 0, 0.0166, 0], ["Na", "4a", 0.0179, 0.4788, 0.432], ["Na", "4a", 0.1467, 0.2359, 0.5335], ["Na", "4a", 0.2569, 0.4788, 0.259], ["Na", "4a", 0.2661, 0.036, 0.9712], ["Na", "4a", 0.3858, 0.2897, 0.0401], ["Mo", "4a", 0.1285, 0.2599, 0.9912], ["Mo", "4a", 0.381, 0.2377, 0.5653], ["N", "4a", 0.0292, 0.3037, 0.1198], ["N", "4a", 0.0817, 0.13, 0.7957], ["N", "4a", 0.1381, 0.389, 0.8252], ["N", "4a", 0.2746, 0.2226, 0.2387], ["N", "4a", 0.3441, 0.1342, 0.7401], ["N", "4a", 0.3769, 0.3924, 0.6617]], "relaxed_in": "r²SCAN", "starting_structure": "a calculated one from the Materials Project"}, "ground_state": {"method": "r²SCAN", "program": "dft", "energy_above_hull_meV_per_atom": 0, "magnetic_order": "none"}, "notes_on_the_results": {"notes": ["Without the coupling, neither edge is a threefold level that lies clear of the other bands, so no split-off energy is given.", "Spins at the valence edge: the band's two branches lie within 1 meV of each other. Near Γ they have no splitting that is linear in k, or one with a coefficient under 0.05 eV Å. The fit gives about 0.006, which is too small to be resolved here.", "Spins at the conduction edge: the band's two branches lie within 1 meV of each other. Near Γ they have no splitting that is linear in k, or one with a coefficient under 0.05 eV Å. The fit gives about 0.016, which is too small to be resolved here."]}, "run_times": {"this_property": ["r²SCAN+SOC single point with band energies (28 atoms, 24 k-points, with a search for the band edges over many further k-points): 2.2 min on 16 vCPUs (AMD EPYC)."]}}